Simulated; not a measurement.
{"formula": "CsLiPbSe2", "space_group": "C2/m", "property": "electric field gradients and quadrupole couplings", "method": {"name": "r²SCAN+rVV10", "program": "dft", "known_error": "In our tests on 74 crystals, 83 quadrupole couplings of various elements lay typically 10% from the measured ones, and within 25% four times in five, though small ones can be far off."}, "notes": ["The gradients are for atoms at rest. Vzz is the tensor's principal value of largest size. A coupling is the size of eQVzz/h, for the isotope's tabulated quadrupole moment Q (Stone, IAEA, INDC(NDS)-0833, 2021). A site's number counts its element's sites in the structure's order.", "Spin–orbit coupling is left out, which can move the gradients at and beside Pb. In our tests it moved some heavy elements' by next to nothing, and Bi's in Bi₂Se₃ by over half.", "We haven't compared a gradient at Pb with measurement, so the known error doesn't cover it.", "The remaining notes are on the crystal's structure and ground state.", "Without spin–orbit coupling, the gap in r²SCAN+rVV10 of a compound of Pb, Bi or Po can be far wider than the real one, as it is in PbTe and Bi₂Te₃.", "With spin–orbit coupling a gap in r²SCAN+rVV10 is usually too narrow, so it needn't be nearer the real one than the gap without."], "caution": "Some of these results are doubtful; see the notes after them.", "values": {"sites": {"Cs": {"Vzz_1e21_V_per_m2": -7.77, "asymmetry": 0.2, "isotope": "133Cs", "quadrupole_coupling_size_MHz": 0.644, "highest_NQR_line_MHz": 0.138}, "Li": {"Vzz_1e21_V_per_m2": 0.045, "asymmetry": 0.95, "Vzz_axis": "at 62° to its shortest bond (to Se)", "isotope": "7Li", "quadrupole_coupling_size_MHz": 0.044, "highest_NQR_line_MHz": 0.025}, "Pb": {"Vzz_1e21_V_per_m2": -24.7, "asymmetry": 0.26}, "Se1": {"Vzz_1e21_V_per_m2": -14.7, "asymmetry": 0.57}, "Se2": {"Vzz_1e21_V_per_m2": 16.9, "asymmetry": 0.2}}}, "structure": {"cell": {"a": 15.269, "b": 4.474, "c": 9.86, "beta": 90.69}, "sites": [["Cs", "4i", 0.1616, 0, 0.1815], ["Li", "4i", 0.1937, 0, 0.5654], ["Pb", "4i", 0.4468, 0, 0.2874], ["Se", "4i", 0.1515, 0, 0.8194], ["Se", "4i", 0.3624, 0, 0.5313]], "relaxed_in": "r²SCAN+rVV10", "starting_structure": "a calculated one from the Alexandria database"}, "ground_state": {"method": "r²SCAN+rVV10", "program": "dft", "energy_above_hull_meV_per_atom": 28, "magnetic_order": "none"}, "notes_on_the_results": {"notes": ["Where the asymmetry is near 1, Vzz's sign and axis say little.", "The remaining notes are on the crystal's structure and ground state.", "The crystal's strongest bonds, judged by their lengths, formed layers before its relaxation, and now form a three-dimensional network."]}, "run_times": {"this_property": ["r²SCAN+rVV10 single point with electric field gradients (10 atoms, 108 k-points): 45 s on 4 vCPUs (Intel Xeon)."]}}